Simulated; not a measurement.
{"formula": "SrCaAgZn", "space_group": "F-43m", "property": "relaxed structure and formation energy", "method": {"name": "r²SCAN", "program": "dft", "known_error": "On alloys and other crystals with few anions or none in our tests, it missed measured formation enthalpies by 0.05 eV per atom and volumes by 1.5% on average. Its competing phases and elements may have used any of our builds. Put on one zero, their energies agreed within 0.13 meV per atom in nine of ten, but about one magnetic run in fifty ended in another state."}, "notes": ["A learned potential took the relaxation's first steps, and DFT finished it. No distortion of lower symmetry was looked for, except any that an order of spins or orbitals brings, so the crystal may be unstable against one.", "The hull is built from a list of measured and predicted phases of these elements, in the same method. Most of those were relaxed by a learned potential and then loosely by DFT, which in a few left the potential's cell as it was.", "In our tests the cohesive energies of 22 transition metals missed by 0.4 eV per atom on average, and a compound carries its elements' errors in proportion.", "The states at the Fermi level are averaged over about 0.1 eV.", "The formation energy is relative to fcc Sr (ferromagnetic in r²SCAN, unlike the real metal; the moments lower that metal by about 8 meV per Sr atom), fcc Ca, fcc Ag and hcp Zn.", "Our list of phases has no other structure of this formula, so none was compared."], "structure": {"cell": {"a": 7.575}, "sites": [["Sr", "4a", 0, 0, 0], ["Ca", "4b", 0.5, 0.5, 0.5], ["Ag", "4c", 0.25, 0.25, 0.25], ["Zn", "4d", 0.75, 0.75, 0.75]], "relaxed_in": "r²SCAN", "before_relaxation": {"source": "a calculated one from the Alexandria database", "space_group": "F-43m", "cell": {"a": 7.627}, "sites": [["Sr", "4a", 0, 0, 0], ["Ca", "4b", 0.5, 0.5, 0.5], ["Ag", "4c", 0.25, 0.25, 0.25], ["Zn", "4d", 0.75, 0.75, 0.75]]}}, "values": {"formation_energy_eV_per_atom": -0.195, "energy_above_hull_meV_per_atom": 79, "cohesive_energy_eV_per_atom": 2.25, "band_gap_eV": 0.0, "states_at_fermi_level_per_eV_per_atom": 0.8, "unenhanced_sommerfeld_coefficient_mJ_per_K2_per_mol_of_atoms": 1.89, "density_g_per_cm3": 4.6, "volume_Å3_per_atom": 27.16, "magnetic_order": "none", "dimensions_of_bonding": 3, "is_polar": false, "nearest_neighbours_Å": {"Ca–Ag": 3.28, "Sr–Ag": 3.28, "Sr–Zn": 3.28}, "neighbours": {"Sr": "4 Ag at 3.28 Å, 4 Zn at 3.28 Å and 6 Ca at 3.79 Å", "Ca": "4 Ag at 3.28 Å, 4 Zn at 3.28 Å and 6 Sr at 3.79 Å", "Ag": "4 Sr at 3.28 Å and 4 Ca at 3.28 Å", "Zn": "4 Sr at 3.28 Å and 4 Ca at 3.28 Å"}, "shortest_distances_of_other_pairs_Å": {"Ag–Zn": 3.79}, "lowest_mixture_of_other_formulas": [{"formula": "CaZn2", "space_group": "Imma", "share_of_atoms": 0.375, "formation_energy_eV_per_atom": -0.318, "structure_is_from": "the Materials Project"}, {"formula": "Sr2Ca3Ag4", "space_group": "P2_1/c", "share_of_atoms": 0.375, "formation_energy_eV_per_atom": -0.283, "structure_is_from": "Alexandria"}, {"formula": "Sr5Ag2", "space_group": "C2/c", "share_of_atoms": 0.146, "formation_energy_eV_per_atom": -0.168, "structure_is_from": "Alexandria"}, {"formula": "Sr3Ag2", "space_group": "R-3", "share_of_atoms": 0.104, "formation_energy_eV_per_atom": -0.236, "structure_is_from": "the Materials Project"}], "energy_above_that_mixture_meV_per_atom": 79}, "notes_on_the_results": {"notes": ["No lower state came from starting with parallel or opposed spins. The first, coarse run had moments, which died in the relaxation."]}, "run_times": {"relaxation_and_ground_state": ["The learned potential PET-MAD, first guess at the structure, which DFT may not use (4 atoms): 15 s on 4 vCPUs (Intel Xeon).", "r²SCAN single point, 9 runs: from 5 s (4 atoms, 8×8×8 k-mesh, light settings) to 39 s (8 atoms, 256 k-points, spin-polarised, light settings) on 4 vCPUs (Intel Xeon), summing to 2.0 min.", "r²SCAN relaxation, 3 runs (4 atoms, 4 steps): from 13 s (7×7×7 k-mesh, spin-polarised) to 23 s (2,000 k-points) on 4 vCPUs (Intel Xeon), summing to 54 s.", "r²SCAN single point with band energies (4 atoms, 432 k-points, bands at 72 k-points): 11 s on 4 vCPUs (Intel Xeon).", "Together these used 13 vCPU-minutes."]}}